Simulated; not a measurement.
{"formula": "Pd2Pt5Si3", "space_group": "Cmc2_1", "property": "plasma frequency and Fermi velocity", "method": {"name": "r²SCAN", "program": "The DFT code and BoltzTraP2 26.3.1", "known_error": "In our tests on 28 metals, its plasma frequencies missed the measured ones by 13% in the median and were mostly too high, most of all in the magnets Fe and FeSn, at 1.7 and 2.6 times the measured."}, "notes": ["BoltzTraP2 interpolated the bands from 864 irreducible k-points. The sums over the Fermi surface are at 300 K, without spin–orbit coupling. The plasma frequency is Drude's, unscreened. All electrons are taken to have one mean free path λ, which isn't calculated. Correlations that make electrons heavier are left out."], "values": {"plasma_frequency_eV": 3.44, "rms_fermi_velocity_1e5_m_per_s": 4.18, "resistivity_times_mean_free_path_1e-16_ohm_m2": 19.3, "lowest_plasma_frequency_eV": 2.65, "highest_plasma_frequency_eV": 3.95, "resistivity_times_mean_free_path_along_best_axis_1e-16_ohm_m2": 14.6, "resistivity_times_mean_free_path_along_worst_axis_1e-16_ohm_m2": 29.7}, "structure": {"cell": {"a": 3.894, "b": 23.633, "c": 6.422}, "sites": [["Pd", "4a", 0, 0.0267, 0], ["Pd", "4a", 0, 0.3295, 0.1481], ["Pt", "4a", 0, 0.0985, 0.3954], ["Pt", "4a", 0, 0.2003, 0.9488], ["Pt", "4a", 0, 0.2164, 0.3908], ["Pt", "4a", 0, 0.3808, 0.5609], ["Pt", "4a", 0, 0.4497, 0.1765], ["Si", "4a", 0, 0.1102, 0.7791], ["Si", "4a", 0, 0.2807, 0.6802], ["Si", "4a", 0, 0.4578, 0.8008]], "relaxed_in": "r²SCAN", "starting_structure": "a calculated one from the Alexandria database"}, "ground_state": {"method": "r²SCAN", "program": "dft", "energy_above_hull_meV_per_atom": 58, "magnetic_order": "none"}, "notes_on_the_results": {"notes": ["The plasma frequency is 3.95 eV along a, 3.59 along c and 2.65 along b, with a root mean square of 3.44. On their own k-mesh, these sums have 0.38 states per eV and atom at the Fermi level.", "The resistivity times λ is 14.6 × 10⁻¹⁶ Ω m² along a, 18.8 along c and 29.7 along b, with a harmonic mean of 19.3."]}, "run_times": {"this_property": ["r²SCAN single point with band energies, 8 runs (20 atoms, 144 k-points): from 42 s (bands at 62 k-points) to 2.3 min (bands at 320 k-points) on 16 vCPUs, summing to 14 min.", "BoltzTraP2, band interpolation and Boltzmann transport, 4 runs (20 atoms, 7 bands): from 4 s (62 irreducible k-points) to 7 s (864 irreducible k-points) on 4 vCPUs (AMD EPYC), summing to 20 s.", "Together these used 3.7 vCPU-hours."]}}